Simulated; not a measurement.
{"formula": "Mn14CoRu", "space_group": "Cmmm", "property": "a calculation that gave no result", "of": {"calculation": "magnetocrystalline anisotropy", "settings": {"functional": "r2SCAN", "self-consistent": false}}, "method": {"name": "magnetocrystalline anisotropy, for the crystal as relaxed in r²SCAN", "program": "dft"}, "notes": ["The remaining notes are on the crystal's structure and ground state.", "r²SCAN puts the magnetic metals Cr, Fe and Co too low in energy beside many of their compounds, so one that has been made can seem unstable, most of all where that element is among its competing phases.", "r²SCAN can give a metal moments that are too large, or that the real one lacks, and can choose the wrong order.", "r²SCAN's large moments on Mn made several metals' volumes over 5% too large in our tests."], "caution": "The crystal's structure or ground state is in some doubt; see the notes after the results.", "structure": {"cell": {"a": 6.363, "b": 8.443, "c": 8.448}, "sites": [["Mn", "2a", 0, 0, 0], ["Mn", "2b", 0.5, 0, 0], ["Mn", "4e", 0.25, 0.25, 0], ["Mn", "4f", 0.25, 0.25, 0.5], ["Mn", "8n", 0, 0.243, 0.2592], ["Mn", "8o", 0.2615, 0, 0.2587], ["Co", "2c", 0.5, 0, 0.5], ["Ru", "2d", 0, 0, 0.5]], "relaxed_in": "r²SCAN", "starting_structure": "a calculated one from the Alexandria database"}, "ground_state": {"method": "r²SCAN", "program": "dft", "energy_above_hull_meV_per_atom": 27, "magnetic_order": "ferrimagnetic"}, "notes_on_the_results": {"notes": ["The anisotropy is not settled, since spin–orbit coupling cants the spins or mixes the levels too strongly for second variation to hold. Second variation gives K = 0.059 MJ/m³, which isn't given as a value. Spin–orbit coupling is added to the collinear state by second variation. In r²SCAN the spin moments within atomic spheres are Mn1 −3.81, Mn2 −3.76, Mn5 −3.73, Mn3 3.82, Mn4 3.55, Mn6 3.62, Co 1.73, Ru 0.41 μB. The net spin moment gives μ₀M = 0.45 T. The magnetic atoms are taken to be those of Mn1, Mn2, Mn5, Mn3, Mn4, Mn6 and Co. The finest k-mesh has 1,960 points, with 129 empty bands and a smearing of 0.1 eV.", "The remaining notes are on the crystal's structure and ground state.", "The crystal's relaxation moved far from the starting structure.", "The crystal's relaxation began in space group Amm2 with 16 atoms in the primitive cell, and ended within 0.03 Å of the higher symmetry of space group Cmmm."]}, "run_times": {"this_calculation": ["r²SCAN single point with force-theorem magnetic anisotropy, 2 runs (16 atoms, 245 k-points, spin-polarised): 4.1 min and 21 min (1,960-point k-mesh for the non-self-consistent bands) on 16 vCPUs (Intel Xeon).", "pymatgen, Ewald sums of magnetic dipoles: 1 s on 4 vCPUs (AMD EPYC).", "Together these used 6.7 vCPU-hours."]}}